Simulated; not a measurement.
{"formula": "OsSi", "space_group": "P2_13", "property": "relaxed structure and ground state", "method": {"name": "BEEF-vdW", "program": "VASP 6.6.1", "in_general": "The crystal is relaxed with density functional theory in VASP, a plane-wave PAW code, using BEEF-vdW, a nonlocal van der Waals functional that was trained on molecules, solids and surfaces, with spin. DFT starts from a learned potential's guess (PET-MAD or PET-OMat) where that lies near the starting structure, and from the starting structure too where the guess goes far. A few collinear magnetic orders are tried wherever a moment survives, and the relaxation keeps the starting symmetry unless such an order lowers it. All this is at 0 K, for perfectly ordered crystals, without zero-point energy, spin–orbit coupling or a Hubbard U. VASP gives the energies, forces and stresses, and our own optimiser moves the atoms and the cell, with the stress corrected for the finite cutoff."}, "structure": {"cell": {"a": 4.786}, "sites": [["Os", "4a", 0.1258, 0.1258, 0.1258], ["Si", "4a", 0.4139, 0.4139, 0.4139]], "relaxed_in": "BEEF-vdW", "starting_structure": "a measured one from the Crystallography Open Database", "before_relaxation": {"space_group": "P2_13", "cell": {"a": 4.729}, "sites": [["Os", "4a", 0.11, 0.11, 0.11], ["Si", "4a", 0.41, 0.41, 0.41]]}}, "values": {"volume_Å3_per_atom": 13.7, "density_g_per_cm3": 13.23, "formation_energy_eV_per_atom": -0.343, "band_gap_eV": 0.52, "least_direct_gap_eV": 0.57, "magnetic_order": "none"}, "measured": ["Measured at an unlisted temperature: a = 4.729 Å (Korst et al., Journal of Physical Chemistry 61, 1541, 1957; COD 1527671). The relaxed volume is 3.7% larger. In the measured cell, the relaxed fractional coordinates put every atom within 0.13 Å of its measured place."], "notes_on_the_results": {"notes": ["Relaxed OsSi: space group P2_13, 8 atoms in the primitive cell, 13.70 Å³ per atom, 13.23 g/cm³", "Neighbours: Os has 7 Si (1 at 2.39, 3 at 2.43 and 3 at 2.78 Å) and 6 Os at 2.93 Å. Si has 7 Os (1 at 2.39, 3 at 2.43 and 3 at 2.78 Å). The shortest Si–Si distance is 2.98 Å.", "Formation energy: −0.343 eV per atom, from hcp Os (space group P6_3/mmc) and Si (space group Fd-3m).", "Magnetism: no moments survive from a start with parallel spins.", "Band gap (BEEF-vdW): 0.52 eV, indirect, from a point near k = (0.28, 0, 0) to a point near k = (0.39, 0.09, 0). At their nearest, the two edges' k-points lie 0.18 Å⁻¹ apart. The least direct gap is 0.57 eV, at a point near k = (0.34, 0.04, 0). Here k is in the reciprocal axes of the conventional cell."]}, "run_times": {"this_calculation": ["VASP, BEEF-vdW single point, 3 runs (8 atoms): from 26 s (54 k-points, spin-polarised, light settings) to 40 s (250 k-points) on 16 vCPUs (AMD EPYC), summing to 96 s.", "The learned potential PET-OMat, finite-difference Hessian to precondition DFT's relaxation (8 atoms): 13 s on 4 vCPUs (AMD EPYC).", "VASP, BEEF-vdW relaxation (8 atoms, 5×5×5 k-mesh, 4 steps): 55 s on 16 vCPUs (AMD EPYC).", "VASP, BEEF-vdW single point with band energies (8 atoms, 250 k-points, bands at 112 k-points): 79 s on 16 vCPUs (AMD EPYC).", "Together these used 62 vCPU-minutes."]}}